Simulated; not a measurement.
{"formula": "Mg9Si5", "space_group": "R32", "property": "relaxed structure and formation energy", "method": {"name": "r²SCAN", "program": "dft", "known_error": "On alloys and other crystals with few anions or none in our tests, it missed measured formation enthalpies by 0.05 eV per atom and volumes by 1.5% on average. Its competing phases and elements may have used any of our builds. Put on one zero, their energies agreed within 0.13 meV per atom in nine of ten, but about one magnetic run in fifty ended in another state."}, "notes": ["A learned potential took the relaxation's first steps, and DFT finished it. No distortion of lower symmetry was looked for, except any that an order of spins or orbitals brings, so the crystal may be unstable against one.", "The hull is built from a list of measured and predicted phases of these elements, in the same method. Most of those were relaxed by a learned potential and then loosely by DFT, which in a few left the potential's cell as it was.", "A label such as Mg1 counts that element's sites, in the structure's order.", "The formation energy is relative to hcp Mg and diamond Si.", "The relaxed crystal is itself among the listed phases, one from the Materials Project."], "caution": "Some of these results are doubtful; see the notes after them.", "values": {"formation_energy_eV_per_atom": -0.115, "energy_above_hull_meV_per_atom": 81, "cohesive_energy_eV_per_atom": 2.88, "band_gap_eV": 0.18, "gap_is_direct": false, "least_direct_gap_eV": 0.41, "density_g_per_cm3": 2.19, "volume_Å3_per_atom": 19.41, "magnetic_order": "none", "dimensions_of_bonding": 3, "is_polar": false, "nearest_neighbours_Å": {"Si–Si": 2.47, "Mg–Si": 2.64}, "neighbours": {"Mg1": "4 Si (2 at 2.70 and 2 at 2.75 Å) and 8 Mg at 3.16 to 3.26 Å", "Mg2": "4 Si (2 at 2.72 and 2 at 2.79 Å) and 8 Mg at 2.98 to 3.37 Å", "Mg3": "5 Si (4 at 2.64 to 2.78 and 1 at 3.32 Å) and 8 Mg at 2.98 to 3.37 Å", "Mg4": "5 Si at 2.83 to 2.98 Å and 6 Mg at 3.16 to 3.29 Å", "Si1 and Si5": "9 Mg at 2.75 to 2.90 Å", "Si2": "1 Si at 2.47 Å and 9 Mg (3 at 2.72, 3 at 2.78 and 3 at 3.32 Å)", "Si3": "1 Si at 2.47 Å and 6 Mg (3 at 2.64 and 3 at 2.83 Å)", "Si4": "9 Mg (3 at 2.70, 3 at 2.94 and 3 at 2.98 Å)"}, "lowest_mixture_of_other_formulas": [{"formula": "Mg2Si", "space_group": "Fm-3m", "share_of_atoms": 0.964, "formation_energy_eV_per_atom": -0.204, "structure_is_from": "the Materials Project"}, {"formula": "Si", "share_of_atoms": 0.036}], "energy_above_that_mixture_meV_per_atom": 81}, "structure": {"cell": {"a": 7.152, "c": 36.812}, "sites": [["Mg", "9d", 0.2566, 0, 0], ["Mg", "9e", 0.7477, 0, 0.5], ["Mg", "18f", 0.0153, 0.2694, 0.8892], ["Mg", "18f", 0.0155, 0.607, 0.0543], ["Si", "6c", 0, 0, 0.0557], ["Si", "6c", 0, 0, 0.1665], ["Si", "6c", 0, 0, 0.2335], ["Si", "6c", 0, 0, 0.3314], ["Si", "6c", 0, 0, 0.4423]], "relaxed_in": "r²SCAN", "before_relaxation": {"source": "a calculated one from the Open Quantum Materials Database", "space_group": "R32", "cell": {"a": 7.174, "c": 36.781}, "sites": [["Mg", "9d", 0.256, 0, 0], ["Mg", "9e", 0.748, 0, 0.5], ["Mg", "18f", 0.0184, 0.2709, 0.8887], ["Mg", "18f", 0.021, 0.6097, 0.054], ["Si", "6c", 0, 0, 0.0559], ["Si", "6c", 0, 0, 0.1678], ["Si", "6c", 0, 0, 0.2358], ["Si", "6c", 0, 0, 0.3306], ["Si", "6c", 0, 0, 0.4421]]}}, "notes_on_the_results": {"notes": ["With a gap as narrow as this crystal's, r²SCAN can put the wrong valley lowest, as it does in Ge.", "Another structure of this formula, one from the Materials Project in space group P6_3/m, lies 12 meV per atom below the crystal. That structure has a formation energy of −0.127 eV per atom and 19.4 Å³ per atom, and is listed with 28 atoms in its primitive cell. On its own mesh of k-points, that structure's gap is 0.2 eV in r²SCAN (a full calculation, which looks between those k-points, may find it up to 1 eV narrower, or closed). The Materials Project or the COD lists a sample in that space group.", "No moments survive from a start with parallel spins.", "The band gap is indirect, from a point near k = (0, 0, 1) to a point near k = (0, 0.33, 0.92). The least direct gap lies at a point near k = (0, 0.31, 0.99). Here k is in the reciprocal axes of the conventional cell.", "In r²SCAN, a gap as narrow as this crystal's is often half the real one, or less."]}, "run_times": {"relaxation_and_ground_state": ["The learned potential PET-MAD, first guess at the structure, which DFT may not use (28 atoms): 12 s on 4 vCPUs (AMD EPYC).", "r²SCAN single point (28 atoms, 25 k-points, spin-polarised): 30 s on 4 vCPUs (AMD EPYC).", "r²SCAN single point (28 atoms, 81 k-points): 11 s on 16 vCPUs (AMD EPYC).", "r²SCAN relaxation (28 atoms, 32 k-points, 5 steps): 10 s on 16 vCPUs (AMD EPYC).", "r²SCAN single point with band energies, 4 runs (28 atoms, 49 k-points): from 12 s (bands at 11 k-points) to 23 s (bands at 64 k-points) on 16 vCPUs (AMD EPYC), summing to 66 s.", "Together these used 26 vCPU-minutes."]}}